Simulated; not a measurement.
{"formula": "CuFeS2", "space_group": "I-42d", "property": "sound speeds, the Debye temperature, and rough estimates of the thermal conductivity", "method": {"name": "Christoffel's equation for sound, starting from the crystal as relaxed in MS2", "program": "VASP 6.6.1", "run_in": "MS2", "by_quantity": ["Debye temperature, longitudinal speed of sound, transverse speed of sound: MS2, from the elastic constants"], "in_general": "The elastic constants, from strained cells in the ground state's own method, give the speeds and the Debye temperature. Cahill's model gives the conductivity of a glass, and Slack's formula a rough one for the crystal, with no scattering calculated and the anharmonicity guessed from Poisson's ratio. In our test on 51 measured crystals, with r²SCAN's elastic constants, Slack's was typically off by a factor of 2.6, either way. The ground state's own program gives the stresses. Our own scripts fit the elastic constants to them, and apply the published formulas."}, "structure": {"cell": {"a": 5.262, "c": 10.361}, "sites": [["Cu", "4a", 0, 0, 0], ["Fe", "4b", 0, 0, 0.5], ["S", "8d", 0.2552, 0.25, 0.125]], "relaxed_in": "MS2", "starting_structure": "a measured one from the Crystallography Open Database"}, "values": {"longitudinal_sound_speed_of_a_polycrystal_in_km/s": 5.18, "shear_sound_speed_of_a_polycrystal_in_km/s": 2.38, "Debye_mean_of_the_sound_speeds_in_km/s": 2.67, "highest_sound_speed_in_any_direction_in_km/s": 5.37, "lowest_sound_speed_in_any_direction_in_km/s": 1.97, "acoustic_impedance_of_a_polycrystal_in_MRayl": 22.0, "Debye_temperature_from_the_elastic_constants_in_K": 304, "least_lattice_thermal_conductivity_at_300_K_by_Cahill's_model_in_W/(m_K)": 0.73, "lattice_thermal_conductivity_at_300_K_by_Slack's_formula_in_W/(m_K)": 1.6}, "notes_on_the_results": {"notes": ["Sound, from the elastic constants by VASP's MS2: in a polycrystal 5.18 km/s lengthwise and 2.38 in shear, from a bulk modulus of 81.7 GPa, a shear modulus of 24.1 GPa and a density of 4.25 g/cm³. Its acoustic impedance is 22.0 MRayl.", "The three waves' speeds in km/s are 5.01, 2.70 and 2.68 along a; 4.85, 2.68 and 2.68 along c. Over all directions they range from 1.97 to 5.37.", "Debye temperature: 304 K, from a mean speed of 2.67 km/s, which is over the single crystal's directions and weights the slowest waves most.", "Cahill's model gives 0.73 W/(m K) at 300 K for the conductivity that its lattice would have as a glass, which is roughly the least that it could have.", "Slack's formula gives 1.6 W/(m K) at 300 K, for 8 atoms in the primitive cell and a Grüneisen parameter of 2.27, which is only guessed from Poisson's ratio, 0.37. No scattering of phonons was calculated."]}, "run_times": {"this_calculation": ["The learned potential PET-OMat, finite-difference Hessian to precondition DFT's relaxation, 5 runs (8 atoms): 9 s each on 4 vCPUs (AMD EPYC), summing to 45 s.", "VASP, MS2 relaxation in a fixed cell for the elastic constants, 4 runs (8 atoms, 400 k-points, spin-polarised): from 11 min (4 steps) to 34 min (9 steps) on 32 vCPUs, summing to 91 min.", "VASP, MS2 relaxation in a fixed cell for the elastic constants (8 atoms, 400 k-points, spin-polarised, 2 steps): 9.9 min on 16 vCPUs (AMD EPYC).", "Together these used 51 vCPU-hours."]}}